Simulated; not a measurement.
{"formula": "Ba2MnNbO6", "space_group": "C2/c", "property": "phonon spectrum", "method": {"name": "harmonic phonons by finite displacements in r²SCAN+U", "program": "The DFT code for the forces and phonopy 4.13 for the interpolation, with our own scripts for the force constants and sums", "known_error": "In our tests of r²SCAN on magnetic insulators, mostly with a U, the highest optical frequency at Γ, without any longitudinal shift, was typically 1% from the measured one and at worst 35% (17 crystals), and the entropy, which lacks the spins' part, up to 22% too low (4)."}, "notes": ["The force constants are from frozen waves at 6 distinct wavevectors, on a superlattice that is at least 11 Å across.", "The LO–TO splitting is from Born charges and ε∞ found by perturbation theory with PBEsol+U, on the crystal as relaxed in PBEsol+U, with a U of 3.9 eV on Mn, so the longitudinal modes and the highest frequency are less sure than the rest.", "The sums over the modes are given whether or not the crystal survives to each temperature, and leave out anharmonicity, thermal expansion and the spins' part.", "An instability between the calculated wavevectors could be missed, as could a weak one to a uniform strain.", "The Debye temperature is that of a Debye spectrum with the same mean frequency, and can lie far from the usual one, which rests on the sound waves.", "The dispersion's lines are in the reciprocal axes of the conventional cell, and run from Γ up to the wave that doubles the primitive cell. A point with * is interpolated, which is least sure for the lowest branches, and can make a real mode imaginary. At ζ = 0 the longitudinal modes have their shift for that direction.", "Wavevectors q are in the reciprocal axes of the conventional cell.", "The remaining notes are on the crystal's structure and ground state.", "In our tests on oxides, the gap in r²SCAN with a U missed measured ones by 0.5 eV on average, and was about as often too wide as too narrow.", "r²SCAN+U can choose the wrong magnetic order, or give one to a crystal that really has none."], "structure": {"cell": {"a": 9.834, "b": 5.824, "c": 9.861, "beta": 107.78}, "sites": [["Ba", "8f", 0.1249, 0.2418, 0.6254], ["Mn", "4c", 0.25, 0.25, 0], ["Nb", "4e", 0, 0.2624, 0.25], ["O", "8f", 0.1185, 0.0354, 0.3701], ["O", "8f", 0.1264, 0.2673, 0.1236], ["O", "8f", 0.1266, 0.4787, 0.873]], "relaxed_in": "r²SCAN+U (U = 1.7 eV on Mn)", "starting_structure": "a calculated one from the Materials Project"}, "values": {"has_imaginary_modes": false, "highest_frequency_cm-1": 776, "optical_frequencies_at_gamma_cm-1": [83, 87, 93, 98, 105, 112, 120, 120, 129, 147, 148, 149, 149, 150, 159, 173, 176, 176, 190, 204, 218, 226, 234, 241, 257, 267, 268, 272, 276, 284, 297, 299, 311, 314, 319, 338, 344, 351, 378, 390, 390, 395, 413, 419, 430, 435, 448, 472, 496, 512, 521, 537, 559, 590, 686, 765, 772], "frequencies_at_zone_boundary_cm-1": {"q = (0, 0, 1/2)": [55, 55, 58, 58, 101, 101, 104, 104, 116, 116, 121, 121, 156, 156, 157, 157, 164, 164, 174, 174, 177, 177, 180, 180, 232, 232, 252, 252, 273, 273, 285, 285, 298, 298, 309, 309, 322, 322, 346, 346, 387, 387, 395, 395, 419, 419, 429, 429, 436, 436, 493, 493, 534, 534, 556, 556, 686, 686, 768, 768], "q = (1/2, 1/2, 0)": [80, 85, 91, 92, 96, 100, 101, 104, 104, 109, 121, 127, 160, 166, 173, 177, 181, 186, 189, 195, 200, 204, 223, 225, 241, 244, 249, 262, 269, 283, 290, 297, 300, 303, 320, 331, 336, 338, 346, 348, 361, 378, 379, 394, 416, 418, 434, 439, 447, 449, 456, 473, 515, 537, 576, 581, 660, 690, 758, 762], "q = (1, 0, 1/2)": [86, 86, 92, 92, 95, 95, 100, 100, 109, 109, 122, 122, 169, 169, 180, 180, 188, 188, 191, 191, 208, 208, 227, 227, 239, 239, 261, 261, 277, 277, 288, 288, 306, 306, 312, 312, 330, 330, 360, 360, 369, 369, 390, 390, 429, 429, 434, 434, 459, 459, 469, 469, 513, 513, 581, 581, 685, 685, 752, 752], "q = (1/2, 1/2, 1/2)": [87, 87, 91, 93, 94, 97, 99, 101, 107, 107, 118, 140, 151, 155, 167, 172, 174, 178, 182, 192, 210, 214, 218, 223, 235, 256, 266, 268, 273, 278, 283, 290, 304, 306, 314, 327, 331, 340, 351, 351, 357, 377, 381, 402, 412, 426, 429, 443, 447, 450, 452, 485, 496, 525, 567, 603, 655, 690, 758, 763], "q = (1, 0, 0)": [87, 88, 89, 90, 93, 96, 100, 101, 105, 107, 116, 142, 160, 162, 169, 172, 180, 180, 182, 192, 217, 220, 222, 228, 236, 255, 264, 264, 273, 281, 284, 286, 287, 294, 314, 317, 338, 345, 346, 359, 367, 373, 390, 393, 411, 431, 435, 446, 454, 469, 473, 476, 478, 545, 567, 587, 683, 685, 743, 763]}, "dispersion_cm-1": {"(ζ, 0, 0)": {"ζ = 0": [0, 0, 0, 83, 87, 93, 98, 105, 112, 120, 120, 129, 147, 148, 149, 150, 159, 159, 173, 176, 182, 190, 209, 218, 226, 234, 241, 257, 267, 268, 276, 280, 297, 299, 311, 314, 318, 338, 344, 349, 378, 390, 390, 395, 413, 419, 420, 430, 435, 448, 484, 496, 521, 537, 559, 566, 660, 686, 765, 772], "ζ = 1/2*": [54, 59, 89, 91, 93, 97, 104, 106, 109, 113, 121, 123, 158, 162, 165, 166, 171, 178, 178, 185, 186, 197, 211, 213, 236, 243, 256, 263, 269, 270, 286, 288, 296, 298, 313, 322, 324, 325, 339, 349, 376, 385, 390, 400, 420, 424, 428, 433, 437, 460, 478, 478, 508, 535, 567, 573, 671, 691, 755, 770], "ζ = 1": [87, 88, 89, 90, 93, 96, 100, 101, 105, 107, 116, 142, 160, 162, 169, 172, 180, 180, 182, 192, 217, 220, 222, 228, 236, 255, 264, 264, 273, 281, 284, 286, 287, 294, 314, 317, 338, 345, 346, 359, 367, 373, 390, 393, 411, 431, 435, 446, 454, 469, 473, 476, 478, 545, 567, 587, 683, 685, 743, 763]}, "(0, ζ, 0)": {"ζ = 0": [0, 0, 0, 83, 87, 93, 98, 105, 114, 120, 120, 129, 147, 148, 149, 150, 159, 160, 173, 176, 176, 195, 204, 218, 234, 241, 242, 257, 268, 271, 272, 276, 284, 299, 310, 314, 319, 338, 344, 351, 378, 390, 390, 395, 413, 418, 419, 430, 435, 450, 472, 512, 521, 535, 537, 590, 633, 686, 771, 772], "ζ = 1/2*": [67, 80, 92, 96, 96, 98, 100, 106, 110, 113, 122, 129, 156, 166, 173, 179, 180, 186, 199, 202, 204, 206, 218, 223, 235, 242, 249, 266, 270, 272, 288, 290, 309, 318, 321, 329, 331, 341, 348, 356, 361, 365, 378, 394, 414, 426, 437, 438, 446, 449, 458, 502, 509, 513, 553, 600, 662, 686, 757, 762], "ζ = 1": [87, 88, 89, 90, 93, 96, 100, 101, 105, 107, 116, 142, 160, 162, 169, 172, 180, 180, 182, 192, 217, 220, 222, 228, 236, 255, 264, 264, 273, 281, 284, 286, 287, 294, 314, 317, 338, 345, 346, 359, 367, 373, 390, 393, 411, 431, 435, 446, 454, 469, 473, 476, 478, 545, 567, 587, 683, 685, 743, 763]}, "(0, 0, ζ)": {"ζ = 0": [0, 0, 0, 83, 87, 93, 100, 105, 112, 120, 120, 129, 147, 148, 149, 150, 154, 159, 173, 176, 189, 190, 205, 218, 226, 234, 241, 257, 267, 268, 272, 280, 297, 299, 311, 314, 318, 338, 344, 350, 378, 390, 390, 395, 413, 419, 422, 430, 435, 448, 493, 496, 521, 537, 553, 559, 666, 686, 765, 772], "ζ = 1/4*": [30, 30, 58, 75, 78, 96, 104, 110, 113, 118, 121, 127, 151, 152, 153, 153, 158, 165, 170, 171, 183, 188, 193, 196, 231, 237, 244, 256, 269, 274, 276, 281, 299, 301, 307, 314, 316, 332, 344, 349, 381, 390, 392, 396, 415, 419, 426, 430, 433, 445, 491, 496, 527, 536, 554, 558, 674, 688, 766, 771], "ζ = 1/2": [55, 55, 58, 58, 101, 101, 104, 104, 116, 116, 121, 121, 156, 156, 157, 157, 164, 164, 174, 174, 177, 177, 180, 180, 232, 232, 252, 252, 273, 273, 285, 285, 298, 298, 309, 309, 322, 322, 346, 346, 387, 387, 395, 395, 419, 419, 429, 429, 436, 436, 493, 493, 534, 534, 556, 556, 686, 686, 768, 768]}}, "density_of_states": {"bin_width_cm-1": 40, "percent_of_modes": [0, 2, 15, 4, 13, 7, 7, 10, 8, 6, 7, 6, 3, 2, 3, 0, 1, 2, 1, 2]}, "mean_frequency_cm-1": 305, "mean_frequency_by_element_cm-1": {"Ba": 113, "Mn": 262, "Nb": 252, "O": 384}, "debye_temperature_of_the_mean_frequency_K": 585, "widest_gap_cm-1": 49, "branch_groups": [{"branches": 56, "range_cm-1": [0, 603], "kinetic_energy_percent": {"O": 58, "Ba": 21, "Mn": 11, "Nb": 10}}, {"branches": 2, "range_cm-1": [633, 693], "kinetic_energy_percent": {"O": 93}}, {"branches": 2, "range_cm-1": [742, 776], "kinetic_energy_percent": {"O": 97}}], "zero_point_energy_meV_per_atom": 56.7, "vibrational_free_energy_meV_per_atom": {"50 K": 56, "100 K": 55, "200 K": 44, "298 K": 25, "600 K": -72, "1000 K": -257}, "vibrational_entropy_J_per_K_mol_atoms": {"50 K": 1.5, "100 K": 5.8, "200 K": 14.9, "298 K": 22.4, "600 K": 37.9, "1000 K": 50.2}, "isochoric_heat_capacity_J_per_K_mol_atoms": {"50 K": 3.5, "100 K": 9.4, "200 K": 16.9, "298 K": 20.4, "600 K": 23.6, "1000 K": 24.4}, "isochoric_specific_heat_at_298_K_J_per_g_K": 0.393, "mean_on_site_force_constant_N_per_m": {"Ba": 120, "Mn": 258, "Nb": 442, "O": 164}, "rms_displacement_along_one_axis_at_298_K_Å": {"Ba": 0.074, "Mn": 0.061, "Nb": 0.056, "O": 0.081}, "rms_displacement_along_one_axis_at_0_K_Å": {"Ba": 0.035, "Mn": 0.037, "Nb": 0.031, "O": 0.058}, "rms_displacement_by_axis_at_298_K_Å": {"Ba": {"a": 0.073, "b": 0.075, "c": 0.074}, "Mn": {"a": 0.058, "b": 0.064, "c": 0.058}, "Nb": {"a": 0.056, "b": 0.055, "c": 0.056}, "O": {"a": 0.081, "b": 0.082, "c": 0.08}}}, "ground_state": {"method": "r²SCAN+U", "program": "dft", "energy_above_hull_meV_per_atom": 2, "magnetic_order": "antiferromagnetic"}, "notes_on_the_results": {"notes": ["The optical frequencies at Γ are without the shift of the longitudinal modes, which takes none above the highest.", "The zone's boundary is listed only where a wave doubles the cell. The softest mode there has 63% of its kinetic energy on Ba, 15% on Nb and 14% on O. Ba moves furthest.", "The forces are those of its calculated antiferromagnetic order at 0 K."]}, "run_times": {"this_property": ["r²SCAN+U single point, 145 runs (spin-polarised): from 26 s (40 atoms, 60 k-points) to 4.9 min (80 atoms, 30 k-points) on 16 vCPUs, summing to 3.2 h.", "PBEsol+U single point, 2 runs (40 atoms, 16 k-points, spin-polarised): 46 to 75 s each on 4 vCPUs (Intel Xeon).", "PBEsol+U single point (40 atoms, 80 k-points, spin-polarised): 17 s on 16 vCPUs (AMD EPYC).", "PBEsol+U search for the lowest filling of the orbitals (40 atoms, 9 k-points, spin-polarised, light settings): 31 s on 4 vCPUs (Intel Xeon).", "PBEsol+U relaxation (40 atoms, 16 k-points, spin-polarised, 7 steps): 34 s on 16 vCPUs (Intel Xeon).", "PBEsol+U single point with band energies, 2 runs (40 atoms, 80 k-points, spin-polarised): 38 s (bands at 45 k-points) and 45 s (bands at 73 k-points) on 16 vCPUs (AMD EPYC).", "PBEsol+U DFPT permittivity and Born charges with their ground state (40 atoms, 48 k-points, further k-points of its own for the field's response, spin-polarised): 1.7 min on 16 vCPUs (AMD EPYC).", "phonopy, phonon spectrum and thermal properties from given force constants (20 atoms): 15 s on 4 vCPUs (Intel Xeon).", "phonopy, phonon density of states from given force constants (20 atoms): 7 s on 4 vCPUs (Intel Xeon).", "phonopy, phonon dispersion from given force constants (20 atoms): 2 s on 4 vCPUs (Intel Xeon).", "Together these used 53 vCPU-hours."]}}